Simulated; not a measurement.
{"material": "amorphous Lu₀.₆Ga₀.₄O₁.₅ on 4H-SiC", "family": "amorphous insulators on GaN and silicon carbide", "design": {"channel": "4H-SiC", "host": "Lu", "guest": "Ga", "share": 0.4, "nitrogen": 0}, "what": "one periodic stack of amorphous Lu₀.₆Ga₀.₄O₁.₅ and 4H-SiC(0001), with two interfaces", "formula": "Ga16Lu24C120H24O72Si120", "method": "Quenched from the melt with the learned potential PET-MAD, and partly relaxed in r²SCAN with the channel's inner planes held. The barriers use this stack's line-up, HSE06 edges for the channel, and dielectric-dependent PBE0 edges for the vibrating glass. The channel is two mirrored halves, whose backs are capped with hydrogen and face each other across a gap.", "check_against_measurements": {"summary": "Barriers for holes were compared with 18 photoemission values from three groups, mostly of simple oxides on GaN. A change of insulator within one group's values was 0.63 eV off, against 1.03 eV for predicting no change, but among the metal oxides alone it was hardly better than predicting no change. Barriers for electrons failed the same check (1.6 eV off, no better than no change), and oxynitrides, the interface's own dipole and the other properties are unchecked.", "properties": {"barrier for holes": {"bar": "missed, with an error in a change of 0.63 eV, where 0.5 was allowed and predicting no change gives 1.03", "least_change_taken_as_resolved": "0.65 eV"}}, "failed": {"barrier for electrons": "an error in a change of 1.63 eV, against a bar of 0.50 and 1.60 for predicting no change"}}, "known_limit": "Against 12 measured cases on GaN and SiC, ten of this method's conduction edges were within about 0.8 eV, as often high as low. MgO's was about 3 eV too low, and that of an oxide of Al and Ti 1.5 eV too high. So a change in the barrier for electrons between insulators was no better than predicting none.", "caveats": ["By our own rule, a cell is partly crystallised if its cations' strongest Bragg peak is over half a perfect crystal's. Glassy ones have 0.15 to 0.4 of it, and some lie between.", "The hybrid's gaps of these glasses can miss those of real films by about 2 eV either way. Silica's is 9.9 eV against a measured 8.9 (Afanas'ev and Stesmans, 2000), and MgO's barriers on GaN are 2.3 eV for holes and 0.1 for electrons, against a measured 1.2 and 2.8 (Supardan and colleagues, 2019)."], "quench_ps": 13.8, "partly_crystallised": false, "strongest_bragg_peak_of_the_cations": 0.232, "barriers_ev": {"electrons": 0.005, "holes": 2.207}, "r2scan_gap_at_one_k_point_ev": 2.611, "largest_force_left_ev_angstrom": 0.63, "structure_from_learned_potential": {"lattice_angstrom": [[9.228, 5.328, 0.0], [-9.228, 5.328, 0.0], [0.0, 0.0, 43.862]], "sites_fractional": [["Si", 0.9979, 0.5029, 0.623], ["Si", 0.1651, 0.8373, 0.6261], ["Si", 0.9936, 0.001, 0.6253], ["Si", 0.1658, 0.338, 0.6262], ["Si", 0.3306, 0.6744, 0.6254], ["Si", 0.3255, 0.1678, 0.6251], ["Si", 0.4931, 0.4984, 0.6255], ["Si", 0.6642, 0.8301, 0.6252], ["Si", 0.4976, 0.0039, 0.6245], ["Si", 0.6614, 0.3354, 0.6226], ["Si", 0.8335, 0.6676, 0.6254], ["Si", 0.8303, 0.1703, 0.6249], ["C", 0.1646, 0.6713, 0.6103], ["C", 0.3308, 0.0029, 0.6109], ["C", 0.1618, 0.1696, 0.611], ["C", 0.331, 0.5051, 0.6115], ["C", 0.4998, 0.8367, 0.6113], ["C", 0.4929, 0.3335, 0.6103], ["C", 0.6634, 0.6639, 0.6112], ["C", 0.8276, 0.0006, 0.611], ["C", 0.6638, 0.1687, 0.61], ["C", 0.8306, 0.5012, 0.6097], ["C", 0.9987, 0.8355, 0.6111], ["C", 0.9991, 0.3349, 0.6107], ["Si", 0.1665, 0.6679, 0.5673], ["Si", 0.3326, 0.0005, 0.5676], ["Si", 0.1658, 0.1673, 0.5677], ["Si", 0.3329, 0.501, 0.5678], ["Si", 0.5001, 0.8339, 0.5677], ["Si", 0.4983, 0.3333, 0.5672], ["Si", 0.666, 0.666, 0.5677], ["Si", 0.8322, 1.0, 0.5677], ["Si", 0.6661, 0.1666, 0.5671], ["Si", 0.833, 0.5005, 0.567], ["Si", 0.0, 0.8336, 0.5678], ["Si", 0.0002, 0.3332, 0.5675], ["C", 0.1667, 0.5, 0.5532], ["C", 0.3333, 0.8333, 0.5532], ["C", 0.1667, 1.0, 0.5532], ["C", 0.3333, 0.3333, 0.5532], ["C", 0.5, 0.6667, 0.5532], ["C", 0.5, 0.1667, 0.5532], ["C", 0.6667, 0.5, 0.5532], ["C", 0.8333, 0.8333, 0.5532], ["C", 0.6667, 1.0, 0.5532], ["C", 0.8333, 0.3333, 0.5532], ["C", 0.0, 0.6667, 0.5532], ["C", 0.0, 0.1667, 0.5532], ["Si", 0.1667, 0.5, 0.51], ["Si", 0.3333, 0.8333, 0.51], ["Si", 0.1667, 1.0, 0.51], ["Si", 0.3333, 0.3333, 0.51], ["Si", 0.5, 0.6667, 0.51], ["Si", 0.5, 0.1667, 0.51], ["Si", 0.6667, 0.5, 0.51], ["Si", 0.8333, 0.8333, 0.51], ["Si", 0.6667, 1.0, 0.51], ["Si", 0.8333, 0.3333, 0.51], ["Si", 0.0, 0.6667, 0.51], ["Si", 0.0, 0.1667, 0.51], ["C", 0.1667, 0.6667, 0.4956], ["C", 0.3333, 0.0, 0.4956], ["C", 0.1667, 0.1667, 0.4956], ["C", 0.3333, 0.5, 0.4956], ["C", 0.5, 0.8333, 0.4956], ["C", 0.5, 0.3333, 0.4956], ["C", 0.6667, 0.6667, 0.4956], ["C", 0.8333, 0.0, 0.4956], ["C", 0.6667, 0.1667, 0.4956], ["C", 0.8333, 0.5, 0.4956], ["C", 0.0, 0.8333, 0.4956], ["C", 0.0, 0.3333, 0.4956], ["Si", 0.1667, 0.6667, 0.4526], ["Si", 0.3333, 0.0, 0.4526], ["Si", 0.1667, 0.1667, 0.4526], ["Si", 0.3333, 0.5, 0.4526], ["Si", 0.5, 0.8333, 0.4526], ["Si", 0.5, 0.3333, 0.4526], ["Si", 0.6667, 0.6667, 0.4526], ["Si", 0.8333, 0.0, 0.4526], ["Si", 0.6667, 0.1667, 0.4526], ["Si", 0.8333, 0.5, 0.4526], ["Si", 0.0, 0.8333, 0.4526], ["Si", 0.0, 0.3333, 0.4526], ["C", 1.0, 0.5, 0.4383], ["C", 0.1667, 0.8333, 0.4383], ["C", 0.0, 0.0, 0.4383], ["C", 0.1667, 0.3333, 0.4383], ["C", 0.3333, 0.6667, 0.4383], ["C", 0.3333, 0.1667, 0.4383], ["C", 0.5, 0.5, 0.4383], ["C", 0.6667, 0.8333, 0.4383], ["C", 0.5, 1.0, 0.4383], ["C", 0.6667, 0.3333, 0.4383], ["C", 0.8333, 0.6667, 0.4383], ["C", 0.8333, 0.1667, 0.4383], ["Si", 1.0, 0.5, 0.3952], ["Si", 0.1667, 0.8333, 0.3952], ["Si", 0.0, 0.0, 0.3952], ["Si", 0.1667, 0.3333, 0.3952], ["Si", 0.3333, 0.6667, 0.3952], ["Si", 0.3333, 0.1667, 0.3952], ["Si", 0.5, 0.5, 0.3952], ["Si", 0.6667, 0.8333, 0.3952], ["Si", 0.5, 1.0, 0.3952], ["Si", 0.6667, 0.3333, 0.3952], ["Si", 0.8333, 0.6667, 0.3952], ["Si", 0.8333, 0.1667, 0.3952], ["C", 0.1667, 0.6667, 0.3808], ["C", 0.3333, 0.0, 0.3808], ["C", 0.1667, 0.1667, 0.3808], ["C", 0.3333, 0.5, 0.3808], ["C", 0.5, 0.8333, 0.3808], ["C", 0.5, 0.3333, 0.3808], ["C", 0.6667, 0.6667, 0.3808], ["C", 0.8333, 0.0, 0.3808], ["C", 0.6667, 0.1667, 0.3808], ["C", 0.8333, 0.5, 0.3808], ["C", 0.0, 0.8333, 0.3808], ["C", 0.0, 0.3333, 0.3808], ["H", 0.1667, 0.6667, 0.3564], ["H", 0.3333, 0.0, 0.3564], ["H", 0.1667, 0.1667, 0.3564], ["H", 0.3333, 0.5, 0.3564], ["H", 0.5, 0.8333, 0.3564], ["H", 0.5, 0.3333, 0.3564], ["H", 0.6667, 0.6667, 0.3564], ["H", 0.8333, 0.0, 0.3564], ["H", 0.6667, 0.1667, 0.3564], ["H", 0.8333, 0.5, 0.3564], ["H", 0.0, 0.8333, 0.3564], ["H", 0.0, 0.3333, 0.3564], ["Si", 1.0, 0.5017, 0.9994], ["Si", 0.1687, 0.837, 0.0], ["Si", 0.9975, 0.9978, 0.9993], ["Si", 0.1668, 0.334, 0.9998], ["Si", 0.3372, 0.6656, 0.9998], ["Si", 0.3389, 0.1699, 0.9992], ["Si", 0.5105, 0.5014, 0.0006], ["Si", 0.6668, 0.8338, 0.9995], ["Si", 0.4951, 0.9946, 0.0014], ["Si", 0.6668, 0.331, 0.9994], ["Si", 0.8392, 0.6675, 0.9974], ["Si", 0.8343, 0.1671, 0.001], ["C", 0.1688, 0.6678, 0.0131], ["C", 0.3331, 0.0021, 0.0148], ["C", 0.1683, 0.1672, 0.0128], ["C", 0.3369, 0.4988, 0.0134], ["C", 0.4998, 0.8309, 0.015], ["C", 0.5025, 0.3324, 0.0147], ["C", 0.6739, 0.6702, 0.0137], ["C", 0.8335, 0.0006, 0.0143], ["C", 0.6656, 0.1637, 0.0141], ["C", 0.8339, 0.4997, 0.0133], ["C", 0.0014, 0.8331, 0.0139], ["C", 0.0016, 0.3355, 0.0141], ["Si", 0.1669, 0.667, 0.057], ["Si", 0.333, 0.0006, 0.0576], ["Si", 0.1671, 0.1667, 0.0568], ["Si", 0.334, 0.4998, 0.0571], ["Si", 0.5, 0.8326, 0.0577], ["Si", 0.5003, 0.3329, 0.0575], ["Si", 0.6686, 0.6676, 0.057], ["Si", 0.8331, 0.9998, 0.0574], ["Si", 0.6664, 0.1661, 0.0574], ["Si", 0.8333, 0.5004, 0.0569], ["Si", 0.9998, 0.833, 0.057], ["Si", 0.0003, 0.3339, 0.0575], ["C", 0.1667, 0.5, 0.0716], ["C", 0.3333, 0.8333, 0.0716], ["C", 0.1667, 1.0, 0.0716], ["C", 0.3333, 0.3333, 0.0716], ["C", 0.5, 0.6667, 0.0716], ["C", 0.5, 0.1667, 0.0716], ["C", 0.6667, 0.5, 0.0716], ["C", 0.8333, 0.8333, 0.0716], ["C", 0.6667, 1.0, 0.0716], ["C", 0.8333, 0.3333, 0.0716], ["C", 0.0, 0.6667, 0.0716], ["C", 0.0, 0.1667, 0.0716], ["Si", 0.1667, 0.5, 0.1148], ["Si", 0.3333, 0.8333, 0.1148], ["Si", 0.1667, 1.0, 0.1148], ["Si", 0.3333, 0.3333, 0.1148], ["Si", 0.5, 0.6667, 0.1148], ["Si", 0.5, 0.1667, 0.1148], ["Si", 0.6667, 0.5, 0.1148], ["Si", 0.8333, 0.8333, 0.1148], ["Si", 0.6667, 1.0, 0.1148], ["Si", 0.8333, 0.3333, 0.1148], ["Si", 0.0, 0.6667, 0.1148], ["Si", 0.0, 0.1667, 0.1148], ["C", 0.1667, 0.6667, 0.1292], ["C", 0.3333, 0.0, 0.1292], ["C", 0.1667, 0.1667, 0.1292], ["C", 0.3333, 0.5, 0.1292], ["C", 0.5, 0.8333, 0.1292], ["C", 0.5, 0.3333, 0.1292], ["C", 0.6667, 0.6667, 0.1292], ["C", 0.8333, 0.0, 0.1292], ["C", 0.6667, 0.1667, 0.1292], ["C", 0.8333, 0.5, 0.1292], ["C", 0.0, 0.8333, 0.1292], ["C", 0.0, 0.3333, 0.1292], ["Si", 0.1667, 0.6667, 0.1722], ["Si", 0.3333, 0.0, 0.1722], ["Si", 0.1667, 0.1667, 0.1722], ["Si", 0.3333, 0.5, 0.1722], ["Si", 0.5, 0.8333, 0.1722], ["Si", 0.5, 0.3333, 0.1722], ["Si", 0.6667, 0.6667, 0.1722], ["Si", 0.8333, 0.0, 0.1722], ["Si", 0.6667, 0.1667, 0.1722], ["Si", 0.8333, 0.5, 0.1722], ["Si", 0.0, 0.8333, 0.1722], ["Si", 0.0, 0.3333, 0.1722], ["C", 1.0, 0.5, 0.1864], ["C", 0.1667, 0.8333, 0.1864], ["C", 0.0, 0.0, 0.1864], ["C", 0.1667, 0.3333, 0.1864], ["C", 0.3333, 0.6667, 0.1864], ["C", 0.3333, 0.1667, 0.1864], ["C", 0.5, 0.5, 0.1864], ["C", 0.6667, 0.8333, 0.1864], ["C", 0.5, 1.0, 0.1864], ["C", 0.6667, 0.3333, 0.1864], ["C", 0.8333, 0.6667, 0.1864], ["C", 0.8333, 0.1667, 0.1864], ["Si", 1.0, 0.5, 0.2296], ["Si", 0.1667, 0.8333, 0.2296], ["Si", 0.0, 0.0, 0.2296], ["Si", 0.1667, 0.3333, 0.2296], ["Si", 0.3333, 0.6667, 0.2296], ["Si", 0.3333, 0.1667, 0.2296], ["Si", 0.5, 0.5, 0.2296], ["Si", 0.6667, 0.8333, 0.2296], ["Si", 0.5, 1.0, 0.2296], ["Si", 0.6667, 0.3333, 0.2296], ["Si", 0.8333, 0.6667, 0.2296], ["Si", 0.8333, 0.1667, 0.2296], ["C", 0.1667, 0.6667, 0.244], ["C", 0.3333, 0.0, 0.244], ["C", 0.1667, 0.1667, 0.244], ["C", 0.3333, 0.5, 0.244], ["C", 0.5, 0.8333, 0.244], ["C", 0.5, 0.3333, 0.244], ["C", 0.6667, 0.6667, 0.244], ["C", 0.8333, 0.0, 0.244], ["C", 0.6667, 0.1667, 0.244], ["C", 0.8333, 0.5, 0.244], ["C", 0.0, 0.8333, 0.244], ["C", 0.0, 0.3333, 0.244], ["H", 0.1667, 0.6667, 0.2684], ["H", 0.3333, 0.0, 0.2684], ["H", 0.1667, 0.1667, 0.2684], ["H", 0.3333, 0.5, 0.2684], ["H", 0.5, 0.8333, 0.2684], ["H", 0.5, 0.3333, 0.2684], ["H", 0.6667, 0.6667, 0.2684], ["H", 0.8333, 0.0, 0.2684], ["H", 0.6667, 0.1667, 0.2684], ["H", 0.8333, 0.5, 0.2684], ["H", 0.0, 0.8333, 0.2684], ["H", 0.0, 0.3333, 0.2684], ["O", 0.9809, 0.3932, 0.7238], ["Lu", 0.7572, 0.7671, 0.9264], ["O", 0.5482, 0.6412, 0.9033], ["O", 0.6325, 0.6635, 0.7383], ["O", 0.0734, 0.2838, 0.841], ["Lu", 0.3057, 0.1705, 0.7554], ["O", 0.289, 0.0882, 0.8033], ["O", 0.1779, 0.8456, 0.9621], ["O", 0.8198, 0.2583, 0.7692], ["Lu", 0.8314, 0.5894, 0.8134], ["O", 0.4453, 0.3481, 0.9076], ["O", 0.4609, 0.3435, 0.7192], ["Lu", 0.1201, 0.9939, 0.6944], ["O", 0.4831, 0.488, 0.6638], ["Ga", 0.8535, 0.4411, 0.7537], ["O", 0.382, 0.872, 0.8481], ["O", 0.5085, 0.1617, 0.7717], ["Ga", 0.5907, 0.4772, 0.7502], ["Ga", 0.5231, 0.2729, 0.9343], ["O", 0.9845, 0.6156, 0.7729], ["O", 0.3614, 0.3206, 0.8474], ["O", 0.0317, 0.7686, 0.8308], ["Lu", 0.6544, 0.0269, 0.9341], ["O", 0.8874, 0.4313, 0.8293], ["Ga", 0.1261, 0.783, 0.7516], ["O", 0.9917, 0.8176, 0.9085], ["O", 0.5718, 0.9336, 0.7752], ["Lu", 0.9194, 0.0763, 0.8767], ["O", 0.1682, 0.1949, 0.7169], ["Lu", 0.7606, 0.3292, 0.8749], ["O", 0.6621, 0.8395, 0.9625], ["O", 0.2927, 0.0399, 0.8911], ["Lu", 0.1602, 0.5253, 0.6921], ["O", 0.542, 0.1677, 0.8447], ["Ga", 0.4518, 0.0296, 0.8781], ["O", 0.8238, 0.0102, 0.7278], ["O", 0.1591, 0.3437, 0.9613], ["Lu", 0.4228, 0.9846, 0.8067], ["O", 0.4826, 0.8542, 0.714], ["O", 0.7777, 0.1398, 0.8562], ["O", 0.1779, 0.8517, 0.6639], ["Lu", 0.5145, 0.3044, 0.8141], ["O", 0.8216, 0.1789, 0.6622], ["Ga", 0.9972, 0.8353, 0.8668], ["O", 0.956, 0.3134, 0.902], ["Lu", 0.7295, 0.868, 0.7663], ["O", 0.2852, 0.4703, 0.8914], ["Lu", 0.9972, 0.2078, 0.7455], ["Lu", 0.1383, 0.6418, 0.813], ["Ga", 0.9799, 0.634, 0.9275], ["O", 0.7673, 0.7527, 0.8025], ["O", 0.5289, 0.5003, 0.964], ["O", 0.1789, 0.3571, 0.664], ["Lu", 0.2697, 0.3988, 0.8095], ["O", 0.996, 0.4963, 0.9611], ["O", 0.0774, 0.0271, 0.8511], ["Ga", 0.3351, 0.8571, 0.6899], ["O", 0.8547, 0.6709, 0.9598], ["O", 0.8112, 0.8224, 0.8658], ["Lu", 0.8238, 0.3639, 0.6892], ["O", 0.3417, 0.6628, 0.9619], ["O", 0.8403, 0.1788, 0.963], ["O", 0.3481, 0.1735, 0.9608], ["O", 0.1484, 0.2159, 0.7798], ["O", 0.6628, 0.32, 0.9626], ["Ga", 0.6352, 0.1134, 0.7549], ["Ga", 0.1082, 0.4067, 0.8744], ["O", 0.1684, 0.6799, 0.914], ["Lu", 0.4902, 0.1901, 0.6919], ["O", 0.3192, 0.0124, 0.7147], ["O", 0.3142, 0.1691, 0.663], ["O", 0.833, 0.6626, 0.6625], ["O", 0.2304, 0.5431, 0.7854], ["O", 0.1931, 0.7112, 0.7204], ["Ga", 0.6692, 0.7074, 0.8394], ["O", 0.4331, 0.3957, 0.7794], ["Ga", 0.3159, 0.3635, 0.6949], ["O", 0.4535, 0.888, 0.9081], ["Ga", 0.4801, 0.4813, 0.8749], ["O", 0.9902, 0.99, 0.9627], ["O", 0.6628, 0.8137, 0.6631], ["Lu", 0.3675, 0.485, 0.9361], ["O", 0.756, 0.4772, 0.7217], ["Lu", 0.8792, 0.229, 0.816], ["O", 0.474, 0.9733, 0.9644], ["O", 0.8863, 0.0516, 0.7908], ["Ga", 0.312, 0.8035, 0.9408], ["Ga", 0.9933, 0.3352, 0.9435], ["O", 0.4946, 0.0073, 0.6626], ["O", 0.7871, 0.9687, 0.9121], ["Lu", 0.3735, 0.7041, 0.8772], ["Lu", 0.6834, 0.991, 0.6912], ["O", 0.8376, 0.5133, 0.9016], ["O", 0.5947, 0.1772, 0.9076], ["O", 0.996, 0.5021, 0.6602], ["O", 0.2706, 0.8116, 0.7792], ["Lu", 0.3671, 0.6959, 0.7492], ["O", 0.1221, 0.1636, 0.9033], ["O", 0.3186, 0.5135, 0.7186], ["O", 0.4741, 0.6255, 0.8424], ["O", 0.6982, 0.4424, 0.7798], ["Lu", 0.1538, 0.0181, 0.9328], ["Lu", 0.665, 0.6388, 0.6894], ["O", 0.0796, 0.9272, 0.7514], ["O", 0.9852, 0.9992, 0.6619], ["O", 0.6603, 0.1652, 0.7143], ["O", 0.1741, 0.5745, 0.8536], ["Lu", 0.0545, 0.9962, 0.8026], ["Ga", 0.2467, 0.1693, 0.8733], ["O", 0.6481, 0.5101, 0.8454], ["O", 0.6516, 0.3329, 0.6598], ["O", 0.3222, 0.693, 0.6626]]}, "structure_after_r2scan": {"lattice_angstrom": [[9.228, 5.328, 0.0], [-9.228, 5.328, 0.0], [0.0, 0.0, 43.862]], "sites_fractional": [["Si", 0.9977, 0.4993, 0.6229], ["Si", 0.1649, 0.8325, 0.6257], ["Si", 0.9935, 0.9967, 0.6257], ["Si", 0.1645, 0.3315, 0.6253], ["Si", 0.3301, 0.6691, 0.6249], ["Si", 0.3257, 0.1644, 0.6251], ["Si", 0.4924, 0.494, 0.6252], ["Si", 0.6632, 0.8258, 0.6252], ["Si", 0.4975, 0.9982, 0.6245], ["Si", 0.6592, 0.3302, 0.6227], ["Si", 0.8321, 0.6636, 0.6259], ["Si", 0.8296, 0.1662, 0.6249], ["C", 0.1643, 0.6672, 0.6101], ["C", 0.331, 0.9995, 0.6111], ["C", 0.1612, 0.1642, 0.6108], ["C", 0.3301, 0.5005, 0.6112], ["C", 0.4991, 0.8322, 0.611], ["C", 0.4925, 0.33, 0.61], ["C", 0.6629, 0.6607, 0.6112], ["C", 0.8278, 0.9971, 0.6113], ["C", 0.663, 0.1646, 0.61], ["C", 0.8294, 0.4974, 0.6101], ["C", 0.9978, 0.8314, 0.6114], ["C", 0.9982, 0.3311, 0.6106], ["Si", 0.1663, 0.6671, 0.5673], ["Si", 0.3328, 0.0001, 0.5677], ["Si", 0.1656, 0.1661, 0.5677], ["Si", 0.3329, 0.5003, 0.5678], ["Si", 0.5001, 0.8331, 0.5676], ["Si", 0.4982, 0.3326, 0.5672], ["Si", 0.6659, 0.6653, 0.5678], ["Si", 0.8322, 0.9994, 0.5679], ["Si", 0.6659, 0.1658, 0.5672], ["Si", 0.8327, 0.5, 0.5672], ["Si", 0.9997, 0.8327, 0.568], ["Si", 0.9999, 0.3324, 0.5675], ["C", 0.1667, 0.5, 0.5532], ["C", 0.3333, 0.8333, 0.5532], ["C", 0.1667, 1.0, 0.5532], ["C", 0.3333, 0.3333, 0.5532], ["C", 0.5, 0.6667, 0.5532], ["C", 0.5, 0.1667, 0.5532], ["C", 0.6667, 0.5, 0.5532], ["C", 0.8333, 0.8333, 0.5532], ["C", 0.6667, 1.0, 0.5532], ["C", 0.8333, 0.3333, 0.5532], ["C", 0.0, 0.6667, 0.5532], ["C", 0.0, 0.1667, 0.5532], ["Si", 0.1667, 0.5, 0.51], ["Si", 0.3333, 0.8333, 0.51], ["Si", 0.1667, 1.0, 0.51], ["Si", 0.3333, 0.3333, 0.51], ["Si", 0.5, 0.6667, 0.51], ["Si", 0.5, 0.1667, 0.51], ["Si", 0.6667, 0.5, 0.51], ["Si", 0.8333, 0.8333, 0.51], ["Si", 0.6667, 1.0, 0.51], ["Si", 0.8333, 0.3333, 0.51], ["Si", 0.0, 0.6667, 0.51], ["Si", 0.0, 0.1667, 0.51], ["C", 0.1667, 0.6667, 0.4956], ["C", 0.3333, 0.0, 0.4956], ["C", 0.1667, 0.1667, 0.4956], ["C", 0.3333, 0.5, 0.4956], ["C", 0.5, 0.8333, 0.4956], ["C", 0.5, 0.3333, 0.4956], ["C", 0.6667, 0.6667, 0.4956], ["C", 0.8333, 0.0, 0.4956], ["C", 0.6667, 0.1667, 0.4956], ["C", 0.8333, 0.5, 0.4956], ["C", 0.0, 0.8333, 0.4956], ["C", 0.0, 0.3333, 0.4956], ["Si", 0.1667, 0.6667, 0.4526], ["Si", 0.3333, 0.0, 0.4526], ["Si", 0.1667, 0.1667, 0.4526], ["Si", 0.3333, 0.5, 0.4526], ["Si", 0.5, 0.8333, 0.4526], ["Si", 0.5, 0.3333, 0.4526], ["Si", 0.6667, 0.6667, 0.4526], ["Si", 0.8333, 0.0, 0.4526], ["Si", 0.6667, 0.1667, 0.4526], ["Si", 0.8333, 0.5, 0.4526], ["Si", 0.0, 0.8333, 0.4526], ["Si", 0.0, 0.3333, 0.4526], ["C", 1.0, 0.5, 0.4383], ["C", 0.1667, 0.8333, 0.4383], ["C", 0.0, 0.0, 0.4383], ["C", 0.1667, 0.3333, 0.4383], ["C", 0.3333, 0.6667, 0.4383], ["C", 0.3333, 0.1667, 0.4383], ["C", 0.5, 0.5, 0.4383], ["C", 0.6667, 0.8333, 0.4383], ["C", 0.5, 1.0, 0.4383], ["C", 0.6667, 0.3333, 0.4383], ["C", 0.8333, 0.6667, 0.4383], ["C", 0.8333, 0.1667, 0.4383], ["Si", 1.0, 0.5, 0.3952], ["Si", 0.1667, 0.8333, 0.3952], ["Si", 0.0, 0.0, 0.3952], ["Si", 0.1667, 0.3333, 0.3952], ["Si", 0.3333, 0.6667, 0.3952], ["Si", 0.3333, 0.1667, 0.3952], ["Si", 0.5, 0.5, 0.3952], ["Si", 0.6667, 0.8333, 0.3952], ["Si", 0.5, 1.0, 0.3952], ["Si", 0.6667, 0.3333, 0.3952], ["Si", 0.8333, 0.6667, 0.3952], ["Si", 0.8333, 0.1667, 0.3952], ["C", 0.1667, 0.6667, 0.3808], ["C", 0.3333, 0.0, 0.3808], ["C", 0.1667, 0.1667, 0.3808], ["C", 0.3333, 0.5, 0.3808], ["C", 0.5, 0.8333, 0.3808], ["C", 0.5, 0.3333, 0.3808], ["C", 0.6667, 0.6667, 0.3808], ["C", 0.8333, 0.0, 0.3808], ["C", 0.6667, 0.1667, 0.3808], ["C", 0.8333, 0.5, 0.3808], ["C", 0.0, 0.8333, 0.3808], ["C", 0.0, 0.3333, 0.3808], ["H", 0.1667, 0.6667, 0.3564], ["H", 0.3333, 0.0, 0.3564], ["H", 0.1667, 0.1667, 0.3564], ["H", 0.3333, 0.5, 0.3564], ["H", 0.5, 0.8333, 0.3564], ["H", 0.5, 0.3333, 0.3564], ["H", 0.6667, 0.6667, 0.3564], ["H", 0.8333, 0.0, 0.3564], ["H", 0.6667, 0.1667, 0.3564], ["H", 0.8333, 0.5, 0.3564], ["H", 0.0, 0.8333, 0.3564], ["H", 0.0, 0.3333, 0.3564], ["Si", 0.0013, 0.504, 0.9997], ["Si", 0.1701, 0.8373, 0.9993], ["Si", 0.001, 0.0018, 0.9998], ["Si", 0.1676, 0.3354, 0.0001], ["Si", 0.3379, 0.6695, 0.001], ["Si", 0.3403, 0.1722, 0.9986], ["Si", 0.5132, 0.5049, 0.0014], ["Si", 0.6697, 0.8359, 0.9999], ["Si", 0.4992, 0.9974, 0.0002], ["Si", 0.669, 0.3338, 0.9999], ["Si", 0.8396, 0.6683, 0.9977], ["Si", 0.8351, 0.1682, 0.0007], ["C", 0.169, 0.6692, 0.0137], ["C", 0.3356, 0.0032, 0.0136], ["C", 0.1711, 0.1701, 0.0132], ["C", 0.3379, 0.5011, 0.0135], ["C", 0.5025, 0.8344, 0.0151], ["C", 0.5036, 0.3341, 0.0148], ["C", 0.6757, 0.6727, 0.0144], ["C", 0.8356, 0.0028, 0.0145], ["C", 0.6672, 0.1655, 0.0139], ["C", 0.8355, 0.5014, 0.0138], ["C", 0.0035, 0.835, 0.0136], ["C", 0.002, 0.3367, 0.0139], ["Si", 0.1666, 0.6672, 0.0572], ["Si", 0.3333, 0.0006, 0.0571], ["Si", 0.1679, 0.1673, 0.0569], ["Si", 0.3341, 0.4998, 0.0572], ["Si", 0.5006, 0.8336, 0.0576], ["Si", 0.5003, 0.3327, 0.0574], ["Si", 0.6692, 0.6682, 0.0572], ["Si", 0.8334, 0.0002, 0.0573], ["Si", 0.6663, 0.1659, 0.0572], ["Si", 0.8336, 0.5005, 0.057], ["Si", 0.0003, 0.8331, 0.0568], ["Si", 0.0001, 0.3339, 0.0574], ["C", 0.1667, 0.5, 0.0716], ["C", 0.3333, 0.8333, 0.0716], ["C", 0.1667, 1.0, 0.0716], ["C", 0.3333, 0.3333, 0.0716], ["C", 0.5, 0.6667, 0.0716], ["C", 0.5, 0.1667, 0.0716], ["C", 0.6667, 0.5, 0.0716], ["C", 0.8333, 0.8333, 0.0716], ["C", 0.6667, 1.0, 0.0716], ["C", 0.8333, 0.3333, 0.0716], ["C", 0.0, 0.6667, 0.0716], ["C", 0.0, 0.1667, 0.0716], ["Si", 0.1667, 0.5, 0.1148], ["Si", 0.3333, 0.8333, 0.1148], ["Si", 0.1667, 1.0, 0.1148], ["Si", 0.3333, 0.3333, 0.1148], ["Si", 0.5, 0.6667, 0.1148], ["Si", 0.5, 0.1667, 0.1148], ["Si", 0.6667, 0.5, 0.1148], ["Si", 0.8333, 0.8333, 0.1148], ["Si", 0.6667, 1.0, 0.1148], ["Si", 0.8333, 0.3333, 0.1148], ["Si", 0.0, 0.6667, 0.1148], ["Si", 0.0, 0.1667, 0.1148], ["C", 0.1667, 0.6667, 0.1292], ["C", 0.3333, 0.0, 0.1292], ["C", 0.1667, 0.1667, 0.1292], ["C", 0.3333, 0.5, 0.1292], ["C", 0.5, 0.8333, 0.1292], ["C", 0.5, 0.3333, 0.1292], ["C", 0.6667, 0.6667, 0.1292], ["C", 0.8333, 0.0, 0.1292], ["C", 0.6667, 0.1667, 0.1292], ["C", 0.8333, 0.5, 0.1292], ["C", 0.0, 0.8333, 0.1292], ["C", 0.0, 0.3333, 0.1292], ["Si", 0.1667, 0.6667, 0.1722], ["Si", 0.3333, 0.0, 0.1722], ["Si", 0.1667, 0.1667, 0.1722], ["Si", 0.3333, 0.5, 0.1722], ["Si", 0.5, 0.8333, 0.1722], ["Si", 0.5, 0.3333, 0.1722], ["Si", 0.6667, 0.6667, 0.1722], ["Si", 0.8333, 0.0, 0.1722], ["Si", 0.6667, 0.1667, 0.1722], ["Si", 0.8333, 0.5, 0.1722], ["Si", 0.0, 0.8333, 0.1722], ["Si", 0.0, 0.3333, 0.1722], ["C", 1.0, 0.5, 0.1864], ["C", 0.1667, 0.8333, 0.1864], ["C", 0.0, 0.0, 0.1864], ["C", 0.1667, 0.3333, 0.1864], ["C", 0.3333, 0.6667, 0.1864], ["C", 0.3333, 0.1667, 0.1864], ["C", 0.5, 0.5, 0.1864], ["C", 0.6667, 0.8333, 0.1864], ["C", 0.5, 1.0, 0.1864], ["C", 0.6667, 0.3333, 0.1864], ["C", 0.8333, 0.6667, 0.1864], ["C", 0.8333, 0.1667, 0.1864], ["Si", 1.0, 0.5, 0.2296], ["Si", 0.1667, 0.8333, 0.2296], ["Si", 0.0, 0.0, 0.2296], ["Si", 0.1667, 0.3333, 0.2296], ["Si", 0.3333, 0.6667, 0.2296], ["Si", 0.3333, 0.1667, 0.2296], ["Si", 0.5, 0.5, 0.2296], ["Si", 0.6667, 0.8333, 0.2296], ["Si", 0.5, 1.0, 0.2296], ["Si", 0.6667, 0.3333, 0.2296], ["Si", 0.8333, 0.6667, 0.2296], ["Si", 0.8333, 0.1667, 0.2296], ["C", 0.1667, 0.6667, 0.244], ["C", 0.3333, 0.0, 0.244], ["C", 0.1667, 0.1667, 0.244], ["C", 0.3333, 0.5, 0.244], ["C", 0.5, 0.8333, 0.244], ["C", 0.5, 0.3333, 0.244], ["C", 0.6667, 0.6667, 0.244], ["C", 0.8333, 0.0, 0.244], ["C", 0.6667, 0.1667, 0.244], ["C", 0.8333, 0.5, 0.244], ["C", 0.0, 0.8333, 0.244], ["C", 0.0, 0.3333, 0.244], ["H", 0.1667, 0.6667, 0.2684], ["H", 0.3333, 0.0, 0.2684], ["H", 0.1667, 0.1667, 0.2684], ["H", 0.3333, 0.5, 0.2684], ["H", 0.5, 0.8333, 0.2684], ["H", 0.5, 0.3333, 0.2684], ["H", 0.6667, 0.6667, 0.2684], ["H", 0.8333, 0.0, 0.2684], ["H", 0.6667, 0.1667, 0.2684], ["H", 0.8333, 0.5, 0.2684], ["H", 0.0, 0.8333, 0.2684], ["H", 0.0, 0.3333, 0.2684], ["O", 0.9781, 0.376, 0.7214], ["Lu", 0.7351, 0.7382, 0.9263], ["O", 0.521, 0.6729, 0.9098], ["O", 0.6175, 0.6389, 0.7401], ["O", 0.0669, 0.2153, 0.8394], ["Lu", 0.3012, 0.1417, 0.7549], ["O", 0.2807, 0.0569, 0.804], ["O", 0.1784, 0.8393, 0.9608], ["O", 0.8243, 0.2268, 0.7687], ["Lu", 0.8388, 0.5521, 0.8091], ["O", 0.5091, 0.3981, 0.9105], ["O", 0.4572, 0.3195, 0.7197], ["Lu", 0.1096, 0.9622, 0.6946], ["O", 0.4817, 0.4805, 0.6634], ["Ga", 0.8491, 0.408, 0.7513], ["O", 0.3382, 0.7801, 0.8399], ["O", 0.5006, 0.1236, 0.7721], ["Ga", 0.5874, 0.4522, 0.7498], ["Ga", 0.5314, 0.2743, 0.9349], ["O", 0.9864, 0.577, 0.7714], ["O", 0.3558, 0.2797, 0.8472], ["O", 0.0249, 0.7139, 0.8324], ["Lu", 0.6715, 0.0149, 0.9317], ["O", 0.9021, 0.4044, 0.829], ["Ga", 0.1215, 0.7472, 0.7509], ["O", 0.0133, 0.8212, 0.9104], ["O", 0.5706, 0.904, 0.7753], ["Lu", 0.8873, 0.0008, 0.8678], ["O", 0.1684, 0.1681, 0.7156], ["Lu", 0.7985, 0.3434, 0.8746], ["O", 0.6696, 0.8422, 0.9629], ["O", 0.3147, 0.0659, 0.8944], ["Lu", 0.1625, 0.5087, 0.6902], ["O", 0.5243, 0.1116, 0.8432], ["Ga", 0.472, 0.0519, 0.8821], ["O", 0.8266, 0.9937, 0.7299], ["O", 0.1602, 0.3455, 0.9616], ["Lu", 0.4116, 0.9423, 0.8064], ["O", 0.4882, 0.841, 0.7138], ["O", 0.788, 0.1294, 0.8587], ["O", 0.1779, 0.8411, 0.6635], ["Lu", 0.5139, 0.2672, 0.813], ["O", 0.8206, 0.1732, 0.6623], ["Ga", 0.9675, 0.7439, 0.8707], ["O", 0.9675, 0.3264, 0.903], ["Lu", 0.7313, 0.844, 0.7682], ["O", 0.283, 0.4301, 0.896], ["Lu", 0.0092, 0.2018, 0.7408], ["Lu", 0.1518, 0.6077, 0.8157], ["Ga", 0.0097, 0.6547, 0.9297], ["O", 0.7569, 0.7038, 0.8031], ["O", 0.5368, 0.5115, 0.9651], ["O", 0.1756, 0.3412, 0.663], ["Lu", 0.2606, 0.363, 0.8092], ["O", 0.0001, 0.5022, 0.9611], ["O", 0.056, 0.9507, 0.8509], ["Ga", 0.3376, 0.8408, 0.6898], ["O", 0.8545, 0.6691, 0.9602], ["O", 0.7888, 0.7514, 0.8704], ["Lu", 0.8219, 0.3614, 0.6876], ["O", 0.343, 0.6717, 0.9635], ["O", 0.8402, 0.1794, 0.9625], ["O", 0.3493, 0.1778, 0.96], ["O", 0.1311, 0.1786, 0.778], ["O", 0.6702, 0.329, 0.9632], ["Ga", 0.6337, 0.0855, 0.7549], ["Ga", 0.1074, 0.3259, 0.8763], ["O", 0.1917, 0.6775, 0.9139], ["Lu", 0.4878, 0.1696, 0.6918], ["O", 0.3147, 0.9912, 0.7142], ["O", 0.3172, 0.1667, 0.6632], ["O", 0.8284, 0.6564, 0.6632], ["O", 0.2372, 0.5123, 0.7839], ["O", 0.1972, 0.6909, 0.7187], ["Ga", 0.6651, 0.639, 0.8402], ["O", 0.4297, 0.3612, 0.7803], ["Ga", 0.3132, 0.3352, 0.6926], ["O", 0.4616, 0.8979, 0.9041], ["Ga", 0.442, 0.4311, 0.8759], ["O", 0.001, 0.0057, 0.9634], ["O", 0.6605, 0.8074, 0.663], ["Lu", 0.3752, 0.5065, 0.9395], ["O", 0.7577, 0.4695, 0.7213], ["Lu", 0.8825, 0.1983, 0.8162], ["O", 0.4873, 0.9798, 0.9626], ["O", 0.8675, 0.9967, 0.8011], ["Ga", 0.3298, 0.8165, 0.9398], ["Ga", 0.9956, 0.3386, 0.9438], ["O", 0.4965, 0.996, 0.6627], ["O", 0.8021, 0.9506, 0.9109], ["Lu", 0.3535, 0.6707, 0.8782], ["Lu", 0.6916, 0.9847, 0.6917], ["O", 0.8961, 0.5598, 0.894], ["O", 0.6189, 0.1938, 0.9078], ["O", 0.9983, 0.498, 0.66], ["O", 0.2666, 0.7767, 0.7773], ["Lu", 0.3709, 0.6694, 0.7482], ["O", 0.101, 0.1437, 0.8944], ["O", 0.307, 0.4784, 0.718], ["O", 0.4753, 0.5747, 0.8469], ["O", 0.6922, 0.4003, 0.7773], ["Lu", 0.1478, 0.0296, 0.9308], ["Lu", 0.6571, 0.6294, 0.69], ["O", 0.068, 0.8873, 0.7515], ["O", 0.9861, 0.9918, 0.6624], ["O", 0.6647, 0.1567, 0.7151], ["O", 0.1851, 0.4881, 0.8497], ["Lu", 0.0486, 0.9557, 0.8017], ["Ga", 0.2162, 0.1106, 0.8653], ["O", 0.6639, 0.4556, 0.8431], ["O", 0.6448, 0.3224, 0.6598], ["O", 0.3235, 0.682, 0.6622]]}, "definitions": "The barrier for holes is the channel's valence edge less the insulator's, and that for electrons is the insulator's conduction edge less the channel's. By our own rule, the glass's valence edge passes over one filled level for every 20 anions, which in oxides usually puts it 0.2 to 0.7 eV under the highest, and with nitrogen can put it further. Its conduction edge passes over up to as many empty levels that are spread over fewer than ten atoms.", "run_times": ["r²SCAN and HSE06 on the channel's crystal (8 atoms): 8 s on 16 vCPUs (Intel Xeon).", "melt, quench and vibrations of the glass with PET-MAD, 6 runs (105 atoms): 1,722 to 3,261 s each on 4 vCPUs (AMD EPYC).", "r²SCAN relaxation of the glass in the DFT code, 6 runs (105 atoms): 235 to 914 s each on 16 vCPUs (Intel Xeon).", "levels of the glass in the DFT code, once with HSE06 and twice with dielectric-dependent PBE0, 6 runs (105 atoms): 415 to 1,125 s each on 16 vCPUs (AMD EPYC, Intel Xeon).", "melt and quench of the insulator on the channel with PET-MAD, 10 runs (280 atoms): 706 to 1,774 s each on 16 vCPUs (AMD EPYC, Intel Xeon).", "r²SCAN relaxation of the stack in the DFT code, 10 runs (376 atoms): 276 to 804 s each on 16 vCPUs (Intel Xeon)."]}